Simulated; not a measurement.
{"material": "amorphous Al₀.₆Ga₀.₄O₁.₅ on monolayer MoS₂", "family": "amorphous insulators on monolayer channels", "design": {"channel": "MoS2", "host": "Al", "guest": "Ga", "share": 0.4, "nitrogen": 0}, "what": "one periodic stack of amorphous Al₀.₆Ga₀.₄O₁.₅ and monolayer MoS₂, with two interfaces", "formula": "Al32Ga22Mo12H8O85S24", "method": "A stack is periodic, with one perfect trigonal prismatic sheet of 12 formula units between the two faces of a film of the insulator. The film was melted and quenched alone by the learned potential PET-MAD, with every mass set to 25 u, and four hydrogens on each face, which extra anions balance (two H₂O in an oxide). Restraints kept it within 21 Å, the anions apart, and each hydrogen on an anion near its face. That potential, with D3's dispersion, laid the sheet on the film and set the stack's height. Then r²SCAN+rVV10 relaxed its atoms for up to about eight steps at Γ, and r²SCAN at one other k-point lined up the sheet and the film's middle by the potentials at their atoms. The insulator's edges are medians over 6 cells of the glass alone, which PET-MAD quenched and r²SCAN relaxed. They are from PBE0 with 1/ε∞ of exact exchange, in one snapshot of PET-MAD's zero-point and 300 K vibrations. The sheet is cut from the 2H crystal, as r²SCAN+rVV10 relaxes that. Its edges are the free sheet's in HSE06, each moved as spin–orbit coupling moves r²SCAN's. The code is our DFT code, but for the crystal, the spin–orbit shifts and the glass's ε∞, which are VASP's.", "check_against_measurements": {"summary": "This method failed its check, against 20 barriers for holes by photoemission on MoS₂ and WS₂ of one or more layers. A change of insulator was 1.31 eV off (root mean square), where 0.5 was allowed and predicting no change gives 1.28. The values were 1.0 eV off, and the worst, one each of TiO₂ and ZnO, 2.5 eV. Three changes of channel on silica were 0.95 eV off, against 0.57. Six conduction edges by internal photoemission were from 0.4 eV too low to 1.4 eV too high. These figures are from before hydrogen was tethered to the anions in the melt. The channel's gap, which the barrier for electrons subtracts, is unchecked, as are the density, the permittivity and the bonds.", "properties": {}}, "caveats": ["The barriers rest on the dipoles of the film's faces, which the potential and the assumed amount of hydrogen set, and the standard errors leave that out. The potential feels no long-range field, and nothing keeps a film unpolarised. So a stack's barriers are for the film's middle, between faces whose own can differ by 2 eV. An insulator that is grown on a sheet may meet it quite differently, and its screening of the sheet's gap isn't included.", "A stack has a gap if r²SCAN gives it over 0.3 eV at its one k-point. The others are averaged in, and the mean is unsound if they are the majority.", "By our own rule, a cell is partly crystallised if its cations' strongest Bragg peak is over half a perfect crystal's. Glassy ones have 0.15 to 0.4 of it, and some lie between.", "The hybrid's gaps of these glasses can miss those of real films by about 2 eV either way. Silica's is 9.9 eV against a measured 8.9 (Afanas'ev and Stesmans, 2000).", "The quick quench leaves defects in some films, such as molecules of water, or silicon with under four anions."], "against_photoemission": "This very pair wasn't compared. In the check's Al₂O₃ on monolayer MoS₂, the insulator's conduction edge over the channel's valence edge is 0.31 eV above one group's measured value, and the barrier for holes is 0.61 eV below one group's measured value. In the check's Al₂O₃ on multilayer MoS₂, the barrier for holes is within 0.1 eV of the median of 2 series of measurements (whose values span 0.0 eV). In the check's Al₀.₇₁Hf₀.₂₉O₁.₆₅ on multilayer MoS₂, the barrier for holes is 0.25 eV below one group's measured value. This design may miss by another amount.", "this_stack": {"electron_barrier_ev": 1.794, "hole_barrier_ev": 2.205, "r2scan_gap_at_one_k_point_ev": 1.994}, "mean_of_all_stacks": {"electron_barrier_ev": 1.275, "hole_barrier_ev": 2.723, "percent_with_a_gap": 100.0}, "partly_crystallised": false, "strongest_bragg_peak_of_the_cations": 0.186, "closest_pair_across_without_hydrogen": {"atoms": "S–O", "angstrom": 2.86}, "hydrogens_on_no_anion": 0, "oxygens_with_two_or_more_hydrogens": 1, "quench_ps": 14.7, "structure_from_learned_potential": {"lattice_angstrom": [[11.0, 0.0, 0.0], [-5.5, 9.526, 0.0], [0.0, 0.0, 26.894]], "sites_fractional": [["Mo", 0.156, 0.6634, 0.049], ["S", 0.8229, 0.3318, 0.9908], ["S", 0.8219, 0.3293, 0.1059], ["Mo", 0.3211, 0.9959, 0.0479], ["S", 0.9901, 0.6649, 0.9923], ["S", 0.9895, 0.6642, 0.107], ["Mo", 0.1549, 0.1636, 0.0482], ["S", 0.8232, 0.8301, 0.9908], ["S", 0.8215, 0.8308, 0.1064], ["Mo", 0.3222, 0.4974, 0.0482], ["S", 0.989, 0.1638, 0.9904], ["S", 0.9888, 0.1635, 0.106], ["Mo", 0.4894, 0.83, 0.048], ["S", 0.1556, 0.4976, 0.9907], ["S", 0.1561, 0.4966, 0.1064], ["Mo", 0.4884, 0.3304, 0.0482], ["S", 0.154, 0.9962, 0.9906], ["S", 0.1562, 0.9982, 0.1063], ["Mo", 0.6557, 0.6642, 0.0484], ["S", 0.3216, 0.3304, 0.9904], ["S", 0.3218, 0.3306, 0.1059], ["Mo", 0.8226, 0.9969, 0.0482], ["S", 0.4894, 0.6636, 0.9904], ["S", 0.489, 0.6642, 0.106], ["Mo", 0.655, 0.1627, 0.0478], ["S", 0.3217, 0.8289, 0.9905], ["S", 0.3237, 0.8312, 0.1061], ["Mo", 0.8228, 0.4978, 0.049], ["S", 0.4878, 0.1633, 0.9904], ["S", 0.4877, 0.1627, 0.1049], ["Mo", 0.9888, 0.8304, 0.0492], ["S", 0.6568, 0.4979, 0.9907], ["S", 0.6549, 0.4972, 0.1063], ["Mo", 0.9898, 0.3303, 0.0484], ["S", 0.6562, 0.9967, 0.9901], ["S", 0.6556, 0.997, 0.1057], ["Al", 0.2338, 0.7084, 0.5612], ["Al", 0.7085, 0.4898, 0.7897], ["O", 0.5302, 0.1928, 0.2065], ["O", 0.9752, 0.5057, 0.3139], ["Ga", 0.3705, 0.5071, 0.5629], ["Al", 0.0734, 0.8229, 0.7497], ["Ga", 0.7223, 0.2342, 0.8578], ["O", 0.4209, 0.0868, 0.4933], ["Al", 0.6172, 0.6494, 0.6648], ["O", 0.3078, 0.4789, 0.779], ["Al", 0.5077, 0.3465, 0.6391], ["Ga", 0.3185, 0.6652, 0.8066], ["O", 0.1453, 0.8233, 0.569], ["O", 0.5835, 0.2291, 0.6573], ["O", 0.9963, 0.2637, 0.2852], ["O", 0.5003, 0.2927, 0.5729], ["O", 0.978, 0.2159, 0.5066], ["O", 0.0827, 0.7969, 0.335], ["Al", 0.6148, 0.8875, 0.8244], ["O", 0.5472, 0.1728, 0.8789], ["O", 0.1707, 0.0799, 0.5447], ["O", 0.3062, 0.7766, 0.7516], ["Al", 0.36, 0.98, 0.4328], ["Ga", 0.9051, 0.4402, 0.556], ["O", 0.1457, 0.291, 0.7019], ["Ga", 0.9878, 0.1154, 0.3126], ["O", 0.5207, 0.9371, 0.6807], ["O", 0.6635, 0.5272, 0.6433], ["Al", 0.051, 0.6243, 0.3593], ["O", 0.2207, 0.6821, 0.4944], ["O", 0.7037, 0.6485, 0.7841], ["O", 0.9703, 0.9034, 0.769], ["O", 0.4666, 0.2181, 0.3117], ["Al", 0.8157, 0.9108, 0.6272], ["O", 0.7743, 0.9883, 0.5762], ["Ga", 0.5719, 0.6475, 0.4739], ["O", 0.8148, 0.3678, 0.2311], ["Al", 0.1182, 0.9308, 0.382], ["O", 0.7353, 0.076, 0.837], ["O", 0.2074, 0.2163, 0.4471], ["Al", 0.897, 0.3451, 0.2876], ["Ga", 0.9508, 0.2395, 0.7061], ["Al", 0.5698, 0.8377, 0.5705], ["Al", 0.502, 0.5633, 0.7803], ["O", 0.7512, 0.1761, 0.7275], ["O", 0.9536, 0.7442, 0.4979], ["O", 0.4188, 0.5877, 0.4353], ["O", 0.0882, 0.537, 0.5835], ["O", 0.7821, 0.4119, 0.8272], ["O", 0.5322, 0.5263, 0.5281], ["O", 0.2468, 0.7567, 0.6371], ["Al", 0.3168, 0.1921, 0.3451], ["O", 0.6578, 0.6738, 0.345], ["O", 0.7238, 0.6371, 0.4523], ["O", 0.6519, 0.4122, 0.3817], ["O", 0.6955, 0.8932, 0.7632], ["Al", 0.8703, 0.8224, 0.4571], ["O", 0.2114, 0.6783, 0.3852], ["Ga", 0.615, 0.9243, 0.4566], ["O", 0.9803, 0.4163, 0.6878], ["O", 0.7169, 0.2437, 0.3102], ["O", 0.7939, 0.5236, 0.5627], ["O", 0.5122, 0.9605, 0.574], ["O", 0.8226, 0.9687, 0.3227], ["O", 0.4331, 0.8599, 0.4369], ["Ga", 0.3236, 0.4388, 0.6836], ["Al", 0.9232, 0.1733, 0.8375], ["O", 0.8022, 0.2616, 0.5747], ["Al", 0.8166, 0.1361, 0.54], ["Al", 0.2994, 0.6617, 0.4347], ["O", 0.8581, 0.054, 0.6741], ["Ga", 0.8977, 0.5166, 0.7114], ["O", 0.9463, 0.6305, 0.8856], ["O", 0.5167, 0.4053, 0.794], ["O", 0.9985, 0.0682, 0.851], ["O", 0.935, 0.5901, 0.4123], ["O", 0.959, 0.6431, 0.7613], ["Al", 0.7777, 0.8384, 0.3652], ["O", 0.787, 0.7827, 0.6866], ["O", 0.5995, 0.803, 0.5086], ["Al", 0.1729, 0.3117, 0.7674], ["O", 0.9944, 0.2437, 0.7784], ["Al", 0.0321, 0.8875, 0.5407], ["Al", 0.4016, 0.2539, 0.7589], ["Al", 0.7592, 0.5045, 0.432], ["Ga", 0.5673, 0.4905, 0.3417], ["O", 0.3388, 0.0476, 0.6167], ["O", 0.3766, 0.3714, 0.3629], ["O", 0.715, 0.4112, 0.732], ["O", 0.2312, 0.1922, 0.7849], ["Al", 0.0867, 0.4002, 0.4914], ["Al", 0.6288, 0.2299, 0.7195], ["Al", 0.6009, 0.1847, 0.4751], ["O", 0.1937, 0.9317, 0.8003], ["O", 0.6675, 0.3688, 0.4811], ["Ga", 0.3617, 0.7582, 0.6884], ["O", 0.918, 0.3121, 0.8717], ["O", 0.9142, 0.8343, 0.5975], ["Ga", 0.9763, 0.5047, 0.8522], ["O", 0.4726, 0.1368, 0.7582], ["Al", 0.0977, 0.0287, 0.8096], ["Ga", 0.6928, 0.9939, 0.7099], ["O", 0.6941, 0.0972, 0.4892], ["Ga", 0.5985, 0.2305, 0.3589], ["O", 0.2218, 0.3942, 0.5265], ["O", 0.739, 0.8548, 0.8655], ["O", 0.161, 0.4521, 0.4322], ["O", 0.3046, 0.0589, 0.3843], ["O", 0.4983, 0.5974, 0.7136], ["O", 0.6236, 0.4639, 0.2763], ["O", 0.969, 0.4678, 0.4926], ["Al", 0.191, 0.883, 0.6331], ["O", 0.3844, 0.6818, 0.571], ["O", 0.1435, 0.8922, 0.6929], ["O", 0.4052, 0.4448, 0.6227], ["O", 0.1579, 0.5777, 0.8385], ["O", 0.411, 0.315, 0.6979], ["O", 0.2603, 0.5676, 0.6756], ["Ga", 0.8435, 0.6458, 0.6154], ["Al", 0.0967, 0.1489, 0.4987], ["O", 0.9567, 0.9668, 0.4976], ["O", 0.7253, 0.8662, 0.4258], ["Ga", 0.6239, 0.2933, 0.2598], ["O", 0.966, 0.6173, 0.653], ["Ga", 0.5133, 0.0573, 0.6263], ["Al", 0.6238, 0.4343, 0.5357], ["O", 0.6251, 0.7727, 0.6222], ["O", 0.9387, 0.8649, 0.396], ["O", 0.5563, 0.1246, 0.4136], ["O", 0.1352, 0.0923, 0.3321], ["Ga", 0.286, 0.3911, 0.4211], ["Ga", 0.3503, 0.1168, 0.5515], ["O", 0.1713, 0.8682, 0.4382], ["Ga", 0.0628, 0.683, 0.4656], ["Al", 0.7958, 0.8085, 0.7512], ["O", 0.4988, 0.6934, 0.8197], ["Al", 0.1057, 0.5616, 0.6479], ["Ga", 0.3702, 0.954, 0.7881], ["O", 0.455, 0.8923, 0.8292], ["H", 0.1401, 0.8242, 0.3058], ["H", 0.7043, 0.5516, 0.2666], ["H", 0.8165, 0.3381, 0.1976], ["H", 0.4307, 0.1449, 0.212], ["H", 0.5362, 0.2514, 0.8881], ["H", 0.8424, 0.9276, 0.8647], ["H", 0.7287, 0.7624, 0.8632], ["H", 0.0351, 0.7043, 0.8978]]}, "structure_after_r2scan": {"lattice_angstrom": [[11.0, 0.0, 0.0], [-5.5, 9.526, 0.0], [0.0, 0.0, 26.894]], "sites_fractional": [["Mo", 0.0833, 0.63, 0.04], ["S", 0.7505, 0.2978, 0.9817], ["S", 0.7507, 0.2955, 0.0977], ["Mo", 0.2502, 0.9635, 0.0395], ["S", 0.9151, 0.6298, 0.9833], ["S", 0.9174, 0.6299, 0.0989], ["Mo", 0.0839, 0.1304, 0.0393], ["S", 0.7512, 0.796, 0.9825], ["S", 0.7497, 0.7974, 0.0982], ["Mo", 0.2505, 0.4639, 0.0393], ["S", 0.917, 0.13, 0.9811], ["S", 0.9176, 0.1307, 0.0973], ["Mo", 0.4176, 0.7972, 0.0392], ["S", 0.0838, 0.4646, 0.9812], ["S", 0.0838, 0.463, 0.0976], ["Mo", 0.4168, 0.2965, 0.0398], ["S", 0.0825, 0.962, 0.9816], ["S", 0.085, 0.965, 0.0979], ["Mo", 0.5836, 0.6299, 0.04], ["S", 0.2508, 0.297, 0.9812], ["S", 0.25, 0.2971, 0.0975], ["Mo", 0.7504, 0.9638, 0.0395], ["S", 0.4181, 0.6305, 0.9813], ["S", 0.4166, 0.6305, 0.0975], ["Mo", 0.5833, 0.1298, 0.0395], ["S", 0.2499, 0.7964, 0.9814], ["S", 0.2513, 0.7973, 0.0975], ["Mo", 0.7502, 0.4634, 0.0407], ["S", 0.4162, 0.1301, 0.9816], ["S", 0.4166, 0.1294, 0.0976], ["Mo", 0.917, 0.7966, 0.0408], ["S", 0.5843, 0.4634, 0.982], ["S", 0.5828, 0.4629, 0.0983], ["Mo", 0.9177, 0.2971, 0.0392], ["S", 0.5843, 0.9641, 0.981], ["S", 0.5836, 0.9636, 0.0975], ["Al", 0.2528, 0.7201, 0.5655], ["Al", 0.7157, 0.4916, 0.7948], ["O", 0.5499, 0.2045, 0.2043], ["O", 0.9916, 0.5125, 0.3165], ["Ga", 0.4014, 0.5343, 0.5664], ["Al", 0.1009, 0.8271, 0.7546], ["Ga", 0.7425, 0.2468, 0.8605], ["O", 0.4333, 0.0949, 0.4965], ["Al", 0.6237, 0.6517, 0.6626], ["O", 0.3278, 0.4717, 0.7723], ["Al", 0.5298, 0.3597, 0.6427], ["Ga", 0.3429, 0.6932, 0.8119], ["O", 0.1755, 0.8403, 0.5739], ["O", 0.6069, 0.2442, 0.6604], ["O", 0.0074, 0.2681, 0.288], ["O", 0.5128, 0.3095, 0.5761], ["O", 0.0008, 0.2146, 0.5084], ["O", 0.1063, 0.8037, 0.3384], ["Al", 0.6367, 0.896, 0.8263], ["O", 0.5591, 0.1744, 0.8742], ["O", 0.1843, 0.0815, 0.548], ["O", 0.3274, 0.7957, 0.7553], ["Al", 0.3641, 0.9874, 0.4364], ["Ga", 0.9246, 0.4533, 0.5566], ["O", 0.1602, 0.294, 0.6998], ["Ga", 0.9979, 0.1201, 0.3158], ["O", 0.5405, 0.9451, 0.6831], ["O", 0.6858, 0.5339, 0.6493], ["Al", 0.053, 0.6279, 0.3631], ["O", 0.2464, 0.6924, 0.4999], ["O", 0.7202, 0.6523, 0.785], ["O", 0.9862, 0.8969, 0.7721], ["O", 0.4775, 0.2193, 0.3118], ["Al", 0.8351, 0.917, 0.6278], ["O", 0.7982, 0.9978, 0.5762], ["Ga", 0.6068, 0.6849, 0.4719], ["O", 0.8301, 0.3757, 0.2333], ["Al", 0.1317, 0.9435, 0.3815], ["O", 0.7528, 0.0859, 0.8388], ["O", 0.2322, 0.2226, 0.4524], ["Al", 0.909, 0.3513, 0.2901], ["Ga", 0.9676, 0.2459, 0.7046], ["Al", 0.5925, 0.8575, 0.5721], ["Al", 0.5174, 0.5709, 0.7804], ["O", 0.7692, 0.181, 0.7288], ["O", 0.9856, 0.7337, 0.5042], ["O", 0.4409, 0.5966, 0.4375], ["O", 0.1027, 0.5541, 0.5871], ["O", 0.7973, 0.4312, 0.8358], ["O", 0.5594, 0.5539, 0.5293], ["O", 0.2652, 0.7689, 0.6427], ["Al", 0.3308, 0.1986, 0.3458], ["O", 0.6819, 0.6764, 0.3449], ["O", 0.7503, 0.6531, 0.4552], ["O", 0.6551, 0.4117, 0.384], ["O", 0.7191, 0.9021, 0.7656], ["Al", 0.9244, 0.809, 0.4581], ["O", 0.1909, 0.6673, 0.4027], ["Ga", 0.6191, 0.9409, 0.4556], ["O", 0.994, 0.422, 0.6887], ["O", 0.7291, 0.2502, 0.3122], ["O", 0.8083, 0.5298, 0.5671], ["O", 0.5448, 0.9879, 0.5763], ["O", 0.8345, 0.9722, 0.3248], ["O", 0.4339, 0.8659, 0.4366], ["Ga", 0.3428, 0.4557, 0.69], ["Al", 0.9412, 0.1837, 0.8376], ["O", 0.8279, 0.2736, 0.5751], ["Al", 0.8361, 0.1449, 0.5405], ["Al", 0.318, 0.6654, 0.4411], ["O", 0.8757, 0.0599, 0.6746], ["Ga", 0.9195, 0.524, 0.7174], ["O", 0.0049, 0.6667, 0.882], ["O", 0.5282, 0.4099, 0.797], ["O", 0.0125, 0.0741, 0.8511], ["O", 0.9347, 0.5982, 0.414], ["O", 0.0003, 0.6457, 0.7682], ["Al", 0.7848, 0.8422, 0.3686], ["O", 0.8014, 0.7881, 0.6865], ["O", 0.6039, 0.8229, 0.509], ["Al", 0.1848, 0.3092, 0.7654], ["O", 0.009, 0.2464, 0.7776], ["Al", 0.0538, 0.886, 0.5446], ["Al", 0.4164, 0.2612, 0.7603], ["Al", 0.7617, 0.5072, 0.4338], ["Ga", 0.5792, 0.4943, 0.3422], ["O", 0.3618, 0.0629, 0.6215], ["O", 0.3895, 0.3765, 0.3642], ["O", 0.7379, 0.4178, 0.7388], ["O", 0.2429, 0.1909, 0.7843], ["Al", 0.1096, 0.4011, 0.4963], ["Al", 0.651, 0.2394, 0.7223], ["Al", 0.6138, 0.1945, 0.4782], ["O", 0.2159, 0.9415, 0.8057], ["O", 0.6783, 0.3792, 0.4844], ["Ga", 0.3807, 0.7677, 0.6928], ["O", 0.9384, 0.3259, 0.8699], ["O", 0.9349, 0.8392, 0.5997], ["Ga", 0.0016, 0.5217, 0.8485], ["O", 0.4931, 0.1487, 0.7601], ["Al", 0.1119, 0.0305, 0.8111], ["Ga", 0.7127, 0.9988, 0.7116], ["O", 0.7139, 0.1126, 0.4896], ["Ga", 0.6062, 0.2309, 0.3606], ["O", 0.2438, 0.4157, 0.5356], ["O", 0.7594, 0.865, 0.8665], ["O", 0.1852, 0.454, 0.4375], ["O", 0.3198, 0.0679, 0.3858], ["O", 0.5218, 0.6231, 0.7156], ["O", 0.6317, 0.4648, 0.2768], ["O", 0.9925, 0.4705, 0.4934], ["Al", 0.2149, 0.8982, 0.6386], ["O", 0.4072, 0.7043, 0.5777], ["O", 0.1683, 0.9073, 0.6986], ["O", 0.4451, 0.4852, 0.6293], ["O", 0.1804, 0.566, 0.8366], ["O", 0.4294, 0.3271, 0.6999], ["O", 0.2726, 0.5774, 0.6807], ["Ga", 0.8621, 0.6524, 0.6209], ["Al", 0.1079, 0.1367, 0.4992], ["O", 0.9756, 0.9541, 0.4973], ["O", 0.7013, 0.8585, 0.4219], ["Ga", 0.635, 0.2959, 0.2604], ["O", 0.9864, 0.6322, 0.6603], ["Ga", 0.5359, 0.0713, 0.6303], ["Al", 0.6396, 0.4517, 0.5388], ["O", 0.6476, 0.7834, 0.6209], ["O", 0.9506, 0.8763, 0.397], ["O", 0.5694, 0.1315, 0.4168], ["O", 0.1469, 0.0958, 0.3344], ["Ga", 0.3122, 0.3978, 0.426], ["Ga", 0.3666, 0.1267, 0.5558], ["O", 0.1725, 0.8796, 0.4401], ["Ga", 0.0874, 0.6734, 0.4643], ["Al", 0.8124, 0.8106, 0.7512], ["O", 0.5138, 0.6997, 0.8202], ["Al", 0.1219, 0.5741, 0.6515], ["Ga", 0.3958, 0.9729, 0.7927], ["O", 0.4726, 0.898, 0.8335], ["H", 0.1073, 0.8141, 0.303], ["H", 0.707, 0.5541, 0.2655], ["H", 0.8312, 0.3399, 0.2008], ["H", 0.4501, 0.1465, 0.2086], ["H", 0.5418, 0.2485, 0.8843], ["H", 0.8636, 0.94, 0.8648], ["H", 0.7505, 0.7731, 0.8674], ["H", 0.1008, 0.735, 0.8901]]}, "definitions": "The barrier for holes is the channel's valence edge less the insulator's, and that for electrons is the insulator's conduction edge less the channel's. By our own rule, the glass's valence edge passes over one filled level for every 20 anions, which in oxides usually puts it 0.2 to 0.7 eV under the highest, and with nitrogen can put it further. Its conduction edge passes over up to as many empty levels that are spread over fewer than ten atoms.", "run_times": ["r²SCAN and HSE06 on the channel in our DFT code, 2 runs (3 to 12 atoms): 8 to 30 s each on 16 vCPUs (AMD EPYC, Intel Xeon).", "melt, quench and vibrations of the glass with PET-MAD, 6 runs (125 atoms): 2,132 to 4,314 s each on 4 vCPUs (AMD EPYC).", "r²SCAN relaxation of the glass in our DFT code, 6 runs (125 atoms): 94 to 353 s each on 16 vCPUs (AMD EPYC, Intel Xeon).", "levels of the glass in our DFT code, once with HSE06 and twice with dielectric-dependent PBE0, 6 runs (125 atoms): 272 to 484 s each on 16 vCPUs (AMD EPYC, Intel Xeon).", "melt and quench of the film with PET-MAD, 16 runs (147 atoms): 997 to 3,388 s each on 4 vCPUs (AMD EPYC, Intel Xeon).", "relaxation of the sheet on the film with PET-MAD and D3, 16 runs (183 atoms): 475 to 765 s each on 4 vCPUs (AMD EPYC).", "r²SCAN+rVV10 relaxation of the stack in our DFT code, 16 runs (183 atoms): 52 to 253 s each on 16 vCPUs (AMD EPYC, Intel Xeon)."]}